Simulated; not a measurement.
{"material": "amorphous Al₀.₈P₀.₂O₁.₇ on Ge₇Sn", "family": "amorphous insulators on silicon, germanium and other cubic channels", "design": {"channel": "Ge7Sn", "host": "Al", "guest": "P", "share": 0.2, "nitrogen": 0}, "what": "one periodic stack of amorphous Al₀.₈P₀.₂O₁.₇ and Ge₇Sn(001), with two interfaces", "formula": "Al45Sn12Ge76O111P11", "method": "A stack is periodic, with two abrupt interfaces on Ge₇Sn(001), and has no native oxide, interlayer, hydrogen or fixed charge. The insulator has just enough extra anions to take the electrons of the faces' cut bonds. The channel is an unstrained, ordered cell of eight atoms, and not a random alloy. The insulator was melted and quenched between the faces by the learned potential PET-MAD, with every mass set to 25 u, under restraints that keep the channel whole, its back bonds free of anions, the anions apart and the film unpolarised. Then r²SCAN relaxed it for up to about eight steps at one k-point, with the channel's inner planes held, and lined up the two sides by the potentials at their atoms. The insulator's edges are medians over 6 cells of the glass alone, which PET-MAD quenched and r²SCAN relaxed. They are from PBE0 with 1/ε∞ of exact exchange, in one snapshot of PET-MAD's zero-point and 300 K vibrations. The channel's edges are HSE06's at r²SCAN's lattice, with the valence edge raised as spin–orbit coupling raises r²SCAN's. The code is our DFT code, but for the channel's lattice and spin–orbit shift and the glass's ε∞, which are VASP's.", "check_against_measurements": {"summary": "This method failed its check, against internal photoemission from one group on 12 channels and photoemission from seven groups on silicon. Between channels, a change in the insulator's conduction edge over the channel's valence edge was 0.68 eV off (root mean square), where 0.5 was allowed and predicting no change gives 0.70. A change of insulator was 0.69 eV off for electrons, against 0.64, and 0.87 for holes, against 0.92. Without silica, both were about twice as far off as predicting no change. Against internal photoemission, the conduction edges of insulators other than silica lay 0.5 eV too low on silicon, on average, and 0.5 eV too high on germanium. Barriers for holes were 0.7 eV too high on average, and Al₂O₃'s and HfO₂'s on silicon 0.9 to 2.3 eV too high. Nine of the alloy channels weren't compared, SiGe among them. The channel's gap, which the barrier for electrons subtracts, is unchecked, as are the density, the permittivity and the bonds.", "properties": {}}, "caveats": ["The potential feels no long-range field, and it sets where the ions near the interface end up, and so the interface's dipole. Melting eight pairs again in r²SCAN moved their mean barriers by up to 0.7 eV, and the standard errors leave that out.", "A stack has a gap if r²SCAN gives it over 0.3 eV at its one k-point. The others are averaged in, and the mean is unsound if they are the majority.", "By our own rule, a cell is partly crystallised if its cations' strongest Bragg peak is over half a perfect crystal's. Glassy ones have 0.15 to 0.4 of it, and some lie between.", "The hybrid's gaps of these glasses can miss those of real films by about 2 eV either way. Silica's is 9.9 eV against a measured 8.9 (Afanas'ev and Stesmans, 2000)."], "caution": "Some of these results are doubtful; see the notes after them.", "against_photoemission": "This very pair wasn't compared. In the check's Al₂O₃ on Ge₇Sn, the insulator's conduction edge over the channel's valence edge is within 0.1 eV of one group's measured value, and the barrier for holes is 0.97 eV above what follows from that group's gap of the insulator. This design may miss by another amount.", "this_stack": {"electron_barrier_ev": 3.685, "hole_barrier_ev": 4.41, "r2scan_gap_at_one_k_point_ev": 0.231}, "mean_of_all_stacks": {"electron_barrier_ev": 3.689, "hole_barrier_ev": 4.407, "percent_with_a_gap": 80.0}, "partly_crystallised": false, "strongest_bragg_peak_of_the_cations": 0.17, "mean_atom_of_the_channel_faces": {"bonds_to_insulator_anions": 1.875, "bonds_to_insulator_cations": 0.125, "bonds_along_the_face": 0.125, "share_with_under_four_bonds": 0.188}, "largest_force_left_ev_angstrom": 0.423, "quench_ps": 14.4, "structure_from_learned_potential": {"lattice_angstrom": [[11.592, 0.0, 0.0], [0.0, 11.592, 0.0], [0.0, 0.0, 32.55]], "sites_fractional": [["Ge", 0.9852, 0.9414, 0.459], ["Ge", 0.2609, 0.2714, 0.436], ["Ge", 0.0659, 0.5075, 0.4478], ["Ge", 0.2622, 0.8251, 0.4458], ["Ge", 0.5581, 0.0445, 0.4549], ["Ge", 0.6982, 0.2145, 0.4508], ["Ge", 0.4658, 0.4634, 0.437], ["Ge", 0.7504, 0.7797, 0.4465], ["Ge", 0.1352, 0.3855, 0.3922], ["Sn", 0.3728, 0.0931, 0.4091], ["Ge", 0.1021, 0.8663, 0.3976], ["Sn", 0.3648, 0.6459, 0.4049], ["Ge", 0.6139, 0.3536, 0.3988], ["Sn", 0.8894, 0.1264, 0.4156], ["Ge", 0.6262, 0.8946, 0.4018], ["Sn", 0.8619, 0.5957, 0.4214], ["Ge", 0.0017, 0.2525, 0.3584], ["Ge", 0.2369, 0.9898, 0.3564], ["Ge", 0.9825, 0.7303, 0.358], ["Ge", 0.2566, 0.5099, 0.3525], ["Ge", 0.4896, 0.2366, 0.355], ["Ge", 0.7597, 0.0084, 0.3587], ["Ge", 0.508, 0.7596, 0.3576], ["Ge", 0.7445, 0.4899, 0.3606], ["Ge", 0.125, 0.125, 0.3131], ["Ge", 0.375, 0.375, 0.3131], ["Ge", 0.125, 0.625, 0.3131], ["Ge", 0.375, 0.875, 0.3131], ["Ge", 0.625, 0.125, 0.3131], ["Ge", 0.875, 0.375, 0.3131], ["Ge", 0.625, 0.625, 0.3131], ["Ge", 0.875, 0.875, 0.3131], ["Ge", 0.0041, 0.9959, 0.27], ["Ge", 0.2459, 0.2541, 0.27], ["Ge", 0.0041, 0.4959, 0.27], ["Ge", 0.2459, 0.7541, 0.27], ["Ge", 0.5041, 0.9959, 0.27], ["Ge", 0.7459, 0.2541, 0.27], ["Ge", 0.5041, 0.4959, 0.27], ["Ge", 0.7459, 0.7541, 0.27], ["Ge", 0.125, 0.375, 0.2241], ["Sn", 0.375, 0.125, 0.2241], ["Ge", 0.125, 0.875, 0.2241], ["Sn", 0.375, 0.625, 0.2241], ["Ge", 0.625, 0.375, 0.2241], ["Sn", 0.875, 0.125, 0.2241], ["Ge", 0.625, 0.875, 0.2241], ["Sn", 0.875, 0.625, 0.2241], ["Ge", 0.0041, 0.2541, 0.1781], ["Ge", 0.2459, 0.9959, 0.1781], ["Ge", 0.0041, 0.7541, 0.1781], ["Ge", 0.2459, 0.4959, 0.1781], ["Ge", 0.5041, 0.2541, 0.1781], ["Ge", 0.7459, 0.9959, 0.1781], ["Ge", 0.5041, 0.7541, 0.1781], ["Ge", 0.7459, 0.4959, 0.1781], ["Ge", 0.125, 0.125, 0.135], ["Ge", 0.375, 0.375, 0.135], ["Ge", 0.125, 0.625, 0.135], ["Ge", 0.375, 0.875, 0.135], ["Ge", 0.625, 0.125, 0.135], ["Ge", 0.875, 0.375, 0.135], ["Ge", 0.625, 0.625, 0.135], ["Ge", 0.875, 0.875, 0.135], ["Ge", 0.0014, 0.9984, 0.0916], ["Ge", 0.2416, 0.2529, 0.0892], ["Ge", 0.0002, 0.494, 0.0913], ["Ge", 0.2618, 0.7411, 0.0944], ["Ge", 0.5123, 0.991, 0.0944], ["Ge", 0.7467, 0.2521, 0.0915], ["Ge", 0.5057, 0.4972, 0.0897], ["Ge", 0.7411, 0.7568, 0.089], ["Ge", 0.1296, 0.3883, 0.0439], ["Sn", 0.392, 0.1228, 0.048], ["Ge", 0.1293, 0.8588, 0.0567], ["Sn", 0.398, 0.6446, 0.0393], ["Ge", 0.6433, 0.3878, 0.0455], ["Sn", 0.8767, 0.1283, 0.0422], ["Ge", 0.6201, 0.8787, 0.0419], ["Sn", 0.8433, 0.5967, 0.0441], ["Ge", 0.9779, 0.2946, 0.9985], ["Ge", 0.2092, 0.9683, 0.9995], ["Ge", 0.0197, 0.7239, 0.0142], ["Ge", 0.2737, 0.4843, 0.9973], ["Ge", 0.5343, 0.2401, 0.0017], ["Ge", 0.7299, 0.0199, 0.9927], ["Ge", 0.4625, 0.8387, 0.9887], ["Ge", 0.7889, 0.5136, 0.9709], ["Al", 0.354, 0.0068, 0.5127], ["Al", 0.1531, 0.5631, 0.7676], ["P", 0.8281, 0.4349, 0.7616], ["O", 0.619, 0.7656, 0.8264], ["O", 0.5466, 0.9295, 0.8866], ["O", 0.7356, 0.74, 0.8975], ["Al", 0.8085, 0.6799, 0.7232], ["O", 0.4877, 0.7875, 0.7462], ["O", 0.4814, 0.5157, 0.6156], ["O", 0.7246, 0.2662, 0.6564], ["O", 0.6614, 0.9577, 0.7768], ["O", 0.8089, 0.1002, 0.6192], ["O", 0.3006, 0.4432, 0.678], ["Al", 0.491, 0.5887, 0.5695], ["Al", 0.6384, 0.415, 0.8984], ["O", 0.5971, 0.1408, 0.6134], ["Al", 0.0288, 0.703, 0.6966], ["Al", 0.8423, 0.6461, 0.6262], ["O", 0.5458, 0.5509, 0.4719], ["Al", 0.2505, 0.6257, 0.5178], ["Al", 0.7334, 0.9543, 0.7254], ["O", 0.1368, 0.1767, 0.8951], ["O", 0.1893, 0.9529, 0.9455], ["Al", 0.0595, 0.3177, 0.7395], ["O", 0.8903, 0.6595, 0.6776], ["O", 0.6679, 0.7215, 0.4894], ["Al", 0.6682, 0.8551, 0.8705], ["O", 0.9137, 0.2594, 0.5335], ["O", 0.4434, 0.5918, 0.8409], ["O", 0.0631, 0.173, 0.7548], ["P", 0.8585, 0.6901, 0.8999], ["O", 0.9841, 0.3217, 0.6151], ["O", 0.5173, 0.7368, 0.5857], ["Al", 0.5796, 0.7265, 0.7045], ["Al", 0.4284, 0.9887, 0.8644], ["O", 0.2329, 0.2037, 0.8159], ["O", 0.0515, 0.0864, 0.6297], ["O", 0.1538, 0.6903, 0.5503], ["O", 0.3853, 0.2137, 0.6668], ["P", 0.0097, 0.8147, 0.6151], ["O", 0.1528, 0.1096, 0.9955], ["O", 0.2747, 0.1057, 0.613], ["O", 0.9213, 0.1669, 0.6864], ["O", 0.7691, 0.9778, 0.9434], ["Al", 0.2653, 0.916, 0.8091], ["P", 0.1906, 0.6246, 0.9267], ["Al", 0.2114, 0.9425, 0.7189], ["O", 0.7382, 0.2668, 0.5766], ["O", 0.0905, 0.886, 0.5862], ["Al", 0.7739, 0.037, 0.805], ["O", 0.5636, 0.5647, 0.7761], ["O", 0.8834, 0.6048, 0.865], ["O", 0.4393, 0.261, 0.9606], ["O", 0.9468, 0.7864, 0.8981], ["O", 0.0674, 0.9583, 0.731], ["Al", 0.6083, 0.4851, 0.7308], ["O", 0.6743, 0.5131, 0.8558], ["Al", 0.1053, 0.4881, 0.8544], ["Al", 0.4178, 0.5399, 0.7902], ["Al", 0.3715, 0.3216, 0.7042], ["O", 0.1024, 0.3234, 0.6869], ["Al", 0.7626, 0.174, 0.699], ["O", 0.6608, 0.0483, 0.6885], ["O", 0.2744, 0.7729, 0.4955], ["O", 0.6282, 0.5638, 0.541], ["P", 0.7165, 0.1936, 0.6165], ["O", 0.0031, 0.8228, 0.976], ["O", 0.3077, 0.9703, 0.4588], ["O", 0.1725, 0.6071, 0.9745], ["O", 0.8245, 0.5666, 0.7606], ["Al", 0.1585, 0.0324, 0.5876], ["O", 0.9961, 0.4048, 0.477], ["Al", 0.5495, 0.8588, 0.7889], ["O", 0.8415, 0.3975, 0.8057], ["Al", 0.2728, 0.3445, 0.7983], ["O", 0.9093, 0.8932, 0.6253], ["Al", 0.8591, 0.0084, 0.9013], ["P", 0.1931, 0.1981, 0.5198], ["O", 0.4076, 0.3953, 0.7885], ["O", 0.6334, 0.9148, 0.6037], ["O", 0.3783, 0.575, 0.5359], ["O", 0.2694, 0.9881, 0.8575], ["O", 0.159, 0.2011, 0.4726], ["O", 0.1539, 0.4061, 0.7688], ["Al", 0.4364, 0.5125, 0.6643], ["O", 0.1407, 0.8402, 0.8013], ["O", 0.0766, 0.5105, 0.6334], ["O", 0.3141, 0.5847, 0.916], ["O", 0.1058, 0.5468, 0.9046], ["O", 0.6206, 0.2507, 0.9005], ["Al", 0.7462, 0.2224, 0.8722], ["O", 0.0024, 0.9948, 0.9182], ["O", 0.071, 0.9003, 0.4992], ["O", 0.5024, 0.0027, 0.5024], ["Al", 0.1026, 0.0954, 0.9425], ["O", 0.4236, 0.909, 0.8152], ["O", 0.8844, 0.396, 0.9739], ["O", 0.9115, 0.9738, 0.7853], ["O", 0.8493, 0.8762, 0.4693], ["O", 0.5614, 0.8071, 0.6592], ["P", 0.7908, 0.2144, 0.5334], ["Al", 0.9951, 0.2574, 0.896], ["Al", 0.5957, 0.6136, 0.8285], ["O", 0.7972, 0.1195, 0.7483], ["O", 0.3986, 0.1445, 0.8803], ["O", 0.7173, 0.3838, 0.7422], ["O", 0.7623, 0.5307, 0.4771], ["O", 0.0804, 0.7843, 0.6542], ["O", 0.9276, 0.387, 0.7361], ["O", 0.2632, 0.9474, 0.5505], ["Al", 0.0282, 0.2249, 0.6525], ["O", 0.2515, 0.43, 0.8485], ["Al", 0.0169, 0.865, 0.7725], ["O", 0.6251, 0.1286, 0.9823], ["Al", 0.2127, 0.1456, 0.7652], ["Al", 0.5815, 0.0111, 0.6423], ["O", 0.8679, 0.6217, 0.9411], ["O", 0.2473, 0.056, 0.6861], ["P", 0.9818, 0.4526, 0.607], ["O", 0.7814, 0.9528, 0.8574], ["Al", 0.9129, 0.0261, 0.6502], ["O", 0.9992, 0.3814, 0.8646], ["Al", 0.064, 0.8554, 0.9278], ["O", 0.0159, 0.231, 0.9502], ["O", 0.8622, 0.4984, 0.6178], ["O", 0.4426, 0.6392, 0.6939], ["Al", 0.1653, 0.8325, 0.5359], ["Al", 0.1525, 0.4674, 0.6765], ["O", 0.2691, 0.008, 0.7652], ["O", 0.6603, 0.4832, 0.9467], ["O", 0.4994, 0.4117, 0.703], ["O", 0.1152, 0.1171, 0.5442], ["O", 0.0064, 0.4742, 0.5621], ["O", 0.9598, 0.7486, 0.7429], ["O", 0.088, 0.5817, 0.814], ["O", 0.1673, 0.3202, 0.5351], ["Al", 0.25, 0.1378, 0.8638], ["O", 0.8696, 0.9666, 0.6995], ["O", 0.7205, 0.162, 0.8261], ["Al", 0.3703, 0.4982, 0.8755], ["O", 0.4331, 0.0068, 0.6527], ["O", 0.6695, 0.601, 0.7037], ["O", 0.8783, 0.1581, 0.8883], ["O", 0.1733, 0.7498, 0.916], ["O", 0.2941, 0.255, 0.7435], ["O", 0.4736, 0.4016, 0.893], ["O", 0.7125, 0.8008, 0.723], ["O", 0.319, 0.1582, 0.52], ["O", 0.7767, 0.0898, 0.5276], ["O", 0.3678, 0.3628, 0.4601], ["Al", 0.3577, 0.7161, 0.7288], ["Al", 0.4742, 0.2518, 0.9089], ["Al", 0.9479, 0.062, 0.7374], ["O", 0.7178, 0.2844, 0.5004], ["P", 0.606, 0.7891, 0.6143], ["P", 0.3368, 0.0963, 0.6539], ["O", 0.1872, 0.5659, 0.4715], ["O", 0.1129, 0.5787, 0.7134], ["O", 0.7887, 0.3632, 0.8887], ["O", 0.712, 0.7104, 0.616], ["Al", 0.0201, 0.3638, 0.5266], ["O", 0.2471, 0.8016, 0.7144], ["Al", 0.8417, 0.4623, 0.8542], ["O", 0.3642, 0.9742, 0.0091], ["O", 0.9553, 0.7078, 0.5965], ["O", 0.3036, 0.6134, 0.7655], ["P", 0.6559, 0.5867, 0.4962]]}, "structure_after_r2scan": {"lattice_angstrom": [[11.592, 0.0, 0.0], [0.0, 11.592, 0.0], [0.0, 0.0, 32.55]], "sites_fractional": [["Ge", 0.9853, 0.9438, 0.455], ["Ge", 0.2668, 0.2764, 0.4367], ["Ge", 0.0659, 0.5111, 0.4461], ["Ge", 0.2242, 0.856, 0.4562], ["Ge", 0.5567, 0.0447, 0.4535], ["Ge", 0.6881, 0.2178, 0.4491], ["Ge", 0.462, 0.4705, 0.4392], ["Ge", 0.7575, 0.7773, 0.4475], ["Ge", 0.1389, 0.3869, 0.3921], ["Sn", 0.3773, 0.1013, 0.4083], ["Ge", 0.1137, 0.8637, 0.3924], ["Sn", 0.354, 0.6459, 0.4058], ["Ge", 0.6096, 0.3605, 0.3976], ["Sn", 0.8825, 0.136, 0.4148], ["Ge", 0.6322, 0.894, 0.4038], ["Sn", 0.8658, 0.5975, 0.4203], ["Ge", 0.0046, 0.2531, 0.3582], ["Ge", 0.2442, 0.9959, 0.3555], ["Ge", 0.9806, 0.7279, 0.3576], ["Ge", 0.2578, 0.5104, 0.3517], ["Ge", 0.4891, 0.2388, 0.3546], ["Ge", 0.7602, 0.0079, 0.3587], ["Ge", 0.505, 0.762, 0.3599], ["Ge", 0.7453, 0.4925, 0.3602], ["Ge", 0.125, 0.125, 0.3131], ["Ge", 0.375, 0.375, 0.3131], ["Ge", 0.125, 0.625, 0.3131], ["Ge", 0.375, 0.875, 0.3131], ["Ge", 0.625, 0.125, 0.3131], ["Ge", 0.875, 0.375, 0.3131], ["Ge", 0.625, 0.625, 0.3131], ["Ge", 0.875, 0.875, 0.3131], ["Ge", 0.0041, 0.9959, 0.27], ["Ge", 0.2459, 0.2541, 0.27], ["Ge", 0.0041, 0.4959, 0.27], ["Ge", 0.2459, 0.7541, 0.27], ["Ge", 0.5041, 0.9959, 0.27], ["Ge", 0.7459, 0.2541, 0.27], ["Ge", 0.5041, 0.4959, 0.27], ["Ge", 0.7459, 0.7541, 0.27], ["Ge", 0.125, 0.375, 0.2241], ["Sn", 0.375, 0.125, 0.2241], ["Ge", 0.125, 0.875, 0.2241], ["Sn", 0.375, 0.625, 0.2241], ["Ge", 0.625, 0.375, 0.2241], ["Sn", 0.875, 0.125, 0.2241], ["Ge", 0.625, 0.875, 0.2241], ["Sn", 0.875, 0.625, 0.2241], ["Ge", 0.0041, 0.2541, 0.1781], ["Ge", 0.2459, 0.9959, 0.1781], ["Ge", 0.0041, 0.7541, 0.1781], ["Ge", 0.2459, 0.4959, 0.1781], ["Ge", 0.5041, 0.2541, 0.1781], ["Ge", 0.7459, 0.9959, 0.1781], ["Ge", 0.5041, 0.7541, 0.1781], ["Ge", 0.7459, 0.4959, 0.1781], ["Ge", 0.125, 0.125, 0.135], ["Ge", 0.375, 0.375, 0.135], ["Ge", 0.125, 0.625, 0.135], ["Ge", 0.375, 0.875, 0.135], ["Ge", 0.625, 0.125, 0.135], ["Ge", 0.875, 0.375, 0.135], ["Ge", 0.625, 0.625, 0.135], ["Ge", 0.875, 0.875, 0.135], ["Ge", 0.0002, 0.0012, 0.0923], ["Ge", 0.2385, 0.2539, 0.0897], ["Ge", 0.9933, 0.498, 0.0894], ["Ge", 0.2581, 0.7429, 0.0925], ["Ge", 0.5102, 0.9941, 0.0939], ["Ge", 0.7475, 0.2499, 0.0919], ["Ge", 0.5044, 0.4972, 0.091], ["Ge", 0.7385, 0.7576, 0.0888], ["Ge", 0.1231, 0.3814, 0.0426], ["Sn", 0.3931, 0.1325, 0.0488], ["Ge", 0.1197, 0.8604, 0.0563], ["Sn", 0.4248, 0.6646, 0.0407], ["Ge", 0.6444, 0.3903, 0.0485], ["Sn", 0.8788, 0.13, 0.0407], ["Ge", 0.62, 0.8821, 0.0417], ["Sn", 0.8126, 0.5804, 0.0436], ["Ge", 0.9751, 0.294, 0.9952], ["Ge", 0.2023, 0.9717, 0.0003], ["Ge", 0.9956, 0.7288, 0.0157], ["Ge", 0.2667, 0.5119, 0.0098], ["Ge", 0.5367, 0.245, 0.001], ["Ge", 0.7315, 0.0222, 0.9919], ["Ge", 0.4569, 0.8572, 0.9886], ["Ge", 0.7929, 0.5193, 0.9669], ["Al", 0.3567, 0.0189, 0.5139], ["Al", 0.1562, 0.5642, 0.7637], ["P", 0.8324, 0.4372, 0.7573], ["O", 0.6225, 0.7632, 0.8231], ["O", 0.5502, 0.9247, 0.8834], ["O", 0.747, 0.7412, 0.8945], ["Al", 0.8114, 0.683, 0.7198], ["O", 0.4899, 0.7883, 0.7426], ["O", 0.4793, 0.5125, 0.6123], ["O", 0.7237, 0.2652, 0.6533], ["O", 0.6631, 0.9566, 0.7744], ["O", 0.8086, 0.0998, 0.6162], ["O", 0.3017, 0.4446, 0.6765], ["Al", 0.4938, 0.5851, 0.5665], ["Al", 0.6438, 0.4138, 0.8944], ["O", 0.5966, 0.139, 0.6104], ["Al", 0.0319, 0.7064, 0.6936], ["Al", 0.8428, 0.6486, 0.6233], ["O", 0.5603, 0.5536, 0.4687], ["Al", 0.2601, 0.6268, 0.5149], ["Al", 0.7347, 0.956, 0.7226], ["O", 0.1402, 0.1738, 0.8929], ["O", 0.1898, 0.9528, 0.946], ["Al", 0.0615, 0.3176, 0.736], ["O", 0.8931, 0.6651, 0.6741], ["O", 0.6768, 0.7205, 0.4908], ["Al", 0.6731, 0.8519, 0.8674], ["O", 0.9106, 0.2584, 0.5299], ["O", 0.4479, 0.5875, 0.8361], ["O", 0.0615, 0.1737, 0.7526], ["P", 0.8691, 0.6887, 0.896], ["O", 0.9789, 0.3214, 0.6125], ["O", 0.516, 0.7338, 0.5838], ["Al", 0.5823, 0.7287, 0.7007], ["Al", 0.4323, 0.9867, 0.8617], ["O", 0.2356, 0.203, 0.8135], ["O", 0.0518, 0.0876, 0.6268], ["O", 0.1723, 0.6866, 0.5519], ["O", 0.3873, 0.2152, 0.6662], ["P", 0.0097, 0.8164, 0.6118], ["O", 0.1456, 0.1121, 0.9943], ["O", 0.273, 0.1145, 0.6115], ["O", 0.9222, 0.1676, 0.6832], ["O", 0.7708, 0.9844, 0.9419], ["Al", 0.2682, 0.9152, 0.8066], ["P", 0.1996, 0.617, 0.9243], ["Al", 0.2123, 0.9426, 0.7163], ["O", 0.7373, 0.2658, 0.5738], ["O", 0.0916, 0.8868, 0.5825], ["Al", 0.7757, 0.0353, 0.8025], ["O", 0.5673, 0.5646, 0.7716], ["O", 0.8892, 0.6039, 0.8606], ["O", 0.4457, 0.2666, 0.9584], ["O", 0.9602, 0.7822, 0.8946], ["O", 0.0684, 0.9599, 0.7283], ["Al", 0.6125, 0.4869, 0.7261], ["O", 0.6792, 0.512, 0.8515], ["Al", 0.1107, 0.4875, 0.8499], ["Al", 0.4209, 0.5393, 0.785], ["Al", 0.3737, 0.3243, 0.7037], ["O", 0.1044, 0.3229, 0.6834], ["Al", 0.7631, 0.171, 0.6949], ["O", 0.6599, 0.0465, 0.6852], ["O", 0.2903, 0.7763, 0.4954], ["O", 0.6328, 0.5608, 0.5406], ["P", 0.7152, 0.1922, 0.6135], ["O", 0.0024, 0.8213, 0.975], ["O", 0.2941, 0.9901, 0.4632], ["O", 0.1794, 0.5839, 0.9707], ["O", 0.8281, 0.569, 0.7566], ["Al", 0.1592, 0.0366, 0.5862], ["O", 0.0033, 0.4048, 0.4755], ["Al", 0.5519, 0.8572, 0.7859], ["O", 0.8481, 0.3995, 0.8013], ["Al", 0.2748, 0.3425, 0.7934], ["O", 0.9099, 0.896, 0.6208], ["Al", 0.8617, 0.0088, 0.8994], ["P", 0.1933, 0.2024, 0.52], ["O", 0.4071, 0.3955, 0.7803], ["O", 0.6304, 0.9159, 0.5983], ["O", 0.388, 0.5703, 0.5302], ["O", 0.2738, 0.9874, 0.855], ["O", 0.1637, 0.2097, 0.473], ["O", 0.1548, 0.4073, 0.7652], ["Al", 0.4368, 0.5119, 0.6611], ["O", 0.1421, 0.8417, 0.7988], ["O", 0.075, 0.5086, 0.6305], ["O", 0.3223, 0.5795, 0.9122], ["O", 0.1133, 0.5479, 0.8997], ["O", 0.6272, 0.2492, 0.8983], ["Al", 0.7515, 0.221, 0.8691], ["O", 0.0039, 0.9916, 0.9169], ["O", 0.0963, 0.8836, 0.4904], ["O", 0.5027, 0.0078, 0.5018], ["Al", 0.1025, 0.0947, 0.9405], ["O", 0.4267, 0.9078, 0.8123], ["O", 0.8819, 0.3952, 0.9718], ["O", 0.9119, 0.9735, 0.7823], ["O", 0.865, 0.8646, 0.471], ["O", 0.566, 0.8141, 0.6558], ["P", 0.7872, 0.2145, 0.5302], ["Al", 0.0002, 0.2571, 0.8924], ["Al", 0.5996, 0.6111, 0.824], ["O", 0.796, 0.1167, 0.7443], ["O", 0.4037, 0.1425, 0.8784], ["O", 0.721, 0.3864, 0.7385], ["O", 0.7737, 0.5282, 0.4797], ["O", 0.0809, 0.7883, 0.6507], ["O", 0.9313, 0.3899, 0.7314], ["O", 0.2702, 0.9516, 0.5518], ["Al", 0.0283, 0.2262, 0.6496], ["O", 0.2573, 0.4286, 0.8438], ["Al", 0.0187, 0.8661, 0.7698], ["O", 0.6264, 0.1315, 0.9827], ["Al", 0.211, 0.1433, 0.7631], ["Al", 0.5806, 0.0076, 0.6392], ["O", 0.8799, 0.6197, 0.9369], ["O", 0.2479, 0.0559, 0.6836], ["P", 0.9775, 0.4525, 0.6049], ["O", 0.7848, 0.9521, 0.8553], ["Al", 0.9137, 0.0271, 0.6469], ["O", 0.0059, 0.3803, 0.8609], ["Al", 0.0688, 0.8526, 0.9276], ["O", 0.0168, 0.2329, 0.947], ["O", 0.8595, 0.5002, 0.6168], ["O", 0.4457, 0.6414, 0.6896], ["Al", 0.1839, 0.8286, 0.5395], ["Al", 0.1536, 0.4677, 0.6733], ["O", 0.2703, 0.0069, 0.7627], ["O", 0.6656, 0.4861, 0.9418], ["O", 0.5027, 0.4131, 0.6992], ["O", 0.1156, 0.1132, 0.541], ["O", 0.9975, 0.4758, 0.5598], ["O", 0.9621, 0.7509, 0.7397], ["O", 0.0933, 0.583, 0.8103], ["O", 0.1608, 0.3202, 0.5376], ["Al", 0.2546, 0.1374, 0.8615], ["O", 0.8703, 0.9672, 0.6956], ["O", 0.7243, 0.161, 0.8231], ["Al", 0.376, 0.4948, 0.871], ["O", 0.4317, 0.0091, 0.6488], ["O", 0.673, 0.6036, 0.6993], ["O", 0.884, 0.1568, 0.8849], ["O", 0.1819, 0.7451, 0.9199], ["O", 0.2899, 0.2527, 0.7406], ["O", 0.48, 0.3985, 0.8883], ["O", 0.7146, 0.8023, 0.7203], ["O", 0.3203, 0.1682, 0.523], ["O", 0.7723, 0.0901, 0.5239], ["O", 0.3693, 0.3673, 0.4631], ["Al", 0.3599, 0.7175, 0.7245], ["Al", 0.4807, 0.251, 0.9067], ["Al", 0.948, 0.0625, 0.7343], ["O", 0.7128, 0.2867, 0.4984], ["P", 0.6064, 0.7907, 0.6104], ["P", 0.3372, 0.1, 0.652], ["O", 0.1855, 0.5774, 0.4693], ["O", 0.1147, 0.5808, 0.7096], ["O", 0.7941, 0.3624, 0.8843], ["O", 0.7135, 0.7136, 0.6124], ["Al", 0.0161, 0.3641, 0.5252], ["O", 0.2473, 0.8016, 0.7109], ["Al", 0.8445, 0.4626, 0.8498], ["O", 0.3579, 0.9825, 0.0102], ["O", 0.9566, 0.709, 0.5931], ["O", 0.3066, 0.6148, 0.7613], ["P", 0.6656, 0.585, 0.4964]]}, "definitions": "The barrier for holes is the channel's valence edge less the insulator's, and that for electrons is the insulator's conduction edge less the channel's. By our own rule, the glass's valence edge passes over one filled level for every 20 anions, which in oxides usually puts it 0.2 to 0.7 eV under the highest, and with nitrogen can put it further. Its conduction edge passes over up to as many empty levels that are spread over fewer than ten atoms.", "notes_on_the_results": {"caveats": ["The channel has next to no gap in this calculation, and any that the real one has would lower the barrier for electrons."]}, "run_times": ["r²SCAN and HSE06 on the channel's crystal in our DFT code (8 atoms): 55 s on 16 vCPUs (Intel Xeon).", "melt, quench and vibrations of the glass with PET-MAD, 6 runs (119 atoms): 1,137 to 1,260 s each on 4 vCPUs (Intel Xeon).", "r²SCAN relaxation of the glass in our DFT code, 6 runs (119 atoms): 108 to 383 s each on 16 vCPUs (AMD EPYC, Intel Xeon).", "levels of the glass in our DFT code, once with HSE06 and twice with dielectric-dependent PBE0, 6 runs (119 atoms): 293 to 445 s each on 16 vCPUs (AMD EPYC).", "melt and quench of the insulator on the channel with PET-MAD, 10 runs (255 atoms): 953 to 1,675 s each on 16 vCPUs (AMD EPYC).", "r²SCAN relaxation of the stack in our DFT code, 10 runs (255 atoms): 288 to 843 s each on 16 vCPUs (AMD EPYC, Intel Xeon)."]}